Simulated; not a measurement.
{"formula": "Li2Si2O5", "space_group": "Ccc2", "property": "orbital make-up of the electronic states", "method": {"name": "r²SCAN, with Löwdin's projections of the states", "program": "our DFT code", "known_error": "In our tests on 61 crystals, our DFT code and VASP agreed within 0.05 eV on a centre and 1 point on a share nine times in ten, but another choice of orbitals often changes a share by 10 to 60% of itself, and typically moves a centre by 0.1 eV, or by 0.3 for an early metal's d and 0.7 for a metal's p."}, "notes": ["Our DFT code projects the states on free atoms' orbitals, made orthogonal by Löwdin's method, and our own script averages over energy, so counts and shares are approximate.", "A shell's centre is the mean energy of the middle 80% of its filled states, over all its element's atoms, and its marks are the means around their 10% and 90% points. Its count includes its share of the bonds, so a formally empty shell has one too.", "What a shell has below the lowest energy that is counted, as in the 2s bands of N, O and F, is left out, so its count can be short.", "Energies are from the valence-band top, and states are counted down to −12 eV. A shell may have gaps between its marks, so its centre is a mean and needn't be a level. Weight in a distant band can pull a mark far out, and the centre too.", "The shares of the highest filled and the lowest empty state are means over any states that are degenerate with them. Those within 0.3 eV can differ, since a flatter band nearby can outweigh that state.", "The remaining notes are on the crystal's structure and ground state.", "The gap in r²SCAN is typically 20 to 30% too narrow, by our tests."], "caution": "Some of these results are doubtful; see the notes after them.", "structure": {"cell": {"a": 5.805, "b": 14.633, "c": 4.779}, "sites": [["Li", "8d", 0.1518, 0.0572, 0], ["Si", "8d", 0.1557, 0.3521, 0.5021], ["O", "4c", 0.25, 0.25, 0.5604], ["O", "8d", 0.0942, 0.3626, 0.1664], ["O", "8d", 0.169, 0.0713, 0.5972]], "relaxed_in": "r²SCAN", "starting_structure": "a measured one from the Crystallography Open Database"}, "values": {"filled_shells": {"Si 3p": {"electrons_per_atom": 0.9, "centre_eV": -4.41, "lower_mark_eV": -7.0, "upper_mark_eV": -1.5}, "O 2p": {"electrons_per_atom": 5.2, "centre_eV": -2.46, "lower_mark_eV": -6.4, "upper_mark_eV": -0.3}}, "shares_within_0.3_eV_of_the_valence_band_top_percent": {"O 2p": 97, "Si 3p": 1, "the rest": 2}, "shares_within_0.3_eV_of_the_conduction_band_bottom_percent": {"Si 3p": 4, "O 2p": 2, "the rest": 94}, "shares_of_the_highest_filled_state_percent": {"O 2p": 98, "Si 3p": 1, "the rest": 1}, "shares_of_the_lowest_empty_state_percent": {"Si 3p": 3, "the rest": 97}}, "ground_state": {"method": "r²SCAN", "program": "our DFT code", "energy_above_hull_meV_per_atom": 0, "magnetic_order": "none"}, "notes_on_the_results": {"notes": ["The rest of the states lies in shells that aren't named, such as most elements' outer s, or in no orbital, as between the atoms. At the conduction-band bottom it is so large that the named shells are a poor description. Most metals' empty p shells aren't projected on, so their neighbours' counts and shares take in part of that weight."]}, "run_times": {"this_property": ["Our DFT code, r²SCAN single point with density of states (18 atoms, 150 k-points, 1,452-point k-mesh for the density of states): 53 s on 16 vCPUs (AMD EPYC)."]}}